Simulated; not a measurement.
{"formula": "KAlWO5", "space_group": "C2/c", "property": "Bader charges", "method": {"name": "r²SCAN, with Bader's analysis of the density", "program": "our DFT code", "known_error": "In our tests on over 100 crystals, our DFT code's and VASP's mean charges of an element differed by 0.01 e in the median, and by about 0.3 e at most, in perchlorates, where our DFT code's match a calculation with all the electrons."}, "notes": ["Sites are numbered by element in the order of the structure's list, and are given only where an element's atoms differ by 0.05 e or more.", "A Bader charge is not an oxidation state: in a salt it's usually smaller, and in an alloy it also counts how the atoms share the space.", "Our own script averages the atoms' charges, and gives any maximum of the density on a bond between two like atoms of a non-metal or metalloid to those atoms.", "The values leave out spin–orbit coupling.", "The remaining notes are on the crystal's structure and ground state.", "In a wide-gap oxide of Ti, V, Nb, Ta, Mo or W, the gap in r²SCAN is typically 0 to 15% below the measured edge of absorption, by our tests."], "values": {"mean_charges_e": {"K": 0.85, "Al": 2.57, "W": 3.22, "O": -1.33}, "charges_of_unlike_sites_e": {"O1": -1.16, "O2": -1.37, "O3": -1.37}, "mean_basin_volumes_Å3": {"K": 17.0, "Al": 3.7, "W": 8.6, "O": 15.3}}, "structure": {"cell": {"a": 6.994, "b": 9.096, "c": 7.395, "beta": 116.06}, "sites": [["K", "4e", 0, 0.3295, 0.25], ["Al", "4e", 0, 0.6876, 0.25], ["W", "4a", 0, 0, 0], ["O", "4e", 0, 0.0538, 0.25], ["O", "8f", 0.0833, 0.1941, 0.607], ["O", "8f", 0.2126, 0.4318, 0.8972]], "relaxed_in": "r²SCAN", "starting_structure": "a calculated one from the Alexandria database"}, "ground_state": {"method": "r²SCAN", "program": "our DFT code", "energy_above_hull_meV_per_atom": 79, "magnetic_order": "none"}, "run_times": {"this_property": ["Our DFT code, r²SCAN single point with Bader charges (16 atoms, 175 k-points): 7 s on 16 vCPUs (Intel Xeon)."]}}